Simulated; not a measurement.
{"formula": "Ba2P6O17", "space_group": "P2_1/c", "property": "electric field gradients and quadrupole couplings", "method": {"name": "r²SCAN", "program": "dft", "known_error": "In our tests on 74 crystals, 83 quadrupole couplings of various elements lay typically 10% from the measured ones, and within 25% four times in five, though small ones can be far off."}, "notes": ["The gradients are for atoms at rest. Vzz is the tensor's principal value of largest size. A coupling is the size of eQVzz/h, for the isotope's tabulated quadrupole moment Q (Stone, IAEA, INDC(NDS)-0833, 2021). A site's number counts its element's sites in the structure's order.", "The remaining notes are on the crystal's structure and ground state.", "The gap in r²SCAN is typically 20 to 30% too narrow, by our tests."], "structure": {"cell": {"a": 6.47, "b": 18.631, "c": 8.001, "beta": 109.55}, "sites": [["Ba", "4e", 0.4178, 0.0773, 0.6536], ["P", "4e", 0.0159, 0.0314, 0.188], ["P", "4e", 0.158, 0.6819, 0.0269], ["P", "4e", 0.1859, 0.671, 0.4082], ["O", "2a", 0, 0, 0], ["O", "4e", 0.0139, 0.1177, 0.1495], ["O", "4e", 0.0396, 0.1364, 0.5252], ["O", "4e", 0.0712, 0.7373, 0.4605], ["O", "4e", 0.1851, 0.5126, 0.2729], ["O", "4e", 0.2408, 0.6943, 0.2401], ["O", "4e", 0.239, 0.0158, 0.3157], ["O", "4e", 0.3529, 0.6656, 0.9774], ["O", "4e", 0.3805, 0.6448, 0.5492]], "relaxed_in": "r²SCAN", "starting_structure": "a calculated one from the Alexandria database"}, "values": {"sites": {"Ba": {"Vzz_1e21_V_per_m2": -10.6, "asymmetry": 0.5, "isotope": "137Ba", "quadrupole_coupling_size_MHz": 60.7, "highest_NQR_line_MHz": 31.6}, "P1": {"Vzz_1e21_V_per_m2": -9.24, "asymmetry": 0.48}, "P2": {"Vzz_1e21_V_per_m2": -9.98, "asymmetry": 0.41}, "P3": {"Vzz_1e21_V_per_m2": -5.81, "asymmetry": 0.3}, "O1": {"Vzz_1e21_V_per_m2": 16.2, "asymmetry": 0.14, "Vzz_axis": "towards a neighbouring P", "isotope": "17O", "quadrupole_coupling_size_MHz": 10.0, "highest_NQR_line_MHz": 2.99}, "O2": {"Vzz_1e21_V_per_m2": 13.5, "asymmetry": 0.39, "Vzz_axis": "at 24° to its shortest bond (to P)", "isotope": "17O", "quadrupole_coupling_size_MHz": 8.33, "highest_NQR_line_MHz": 2.43}, "O3": {"Vzz_1e21_V_per_m2": 7.97, "asymmetry": 0.12, "Vzz_axis": "towards a neighbouring P", "isotope": "17O", "quadrupole_coupling_size_MHz": 4.94, "highest_NQR_line_MHz": 1.48}, "O4": {"Vzz_1e21_V_per_m2": 13.6, "asymmetry": 0.37, "Vzz_axis": "at 23° to its shortest bond (to P)", "isotope": "17O", "quadrupole_coupling_size_MHz": 8.39, "highest_NQR_line_MHz": 2.45}, "O5": {"Vzz_1e21_V_per_m2": 8.09, "asymmetry": 0.16, "Vzz_axis": "towards a neighbouring P", "isotope": "17O", "quadrupole_coupling_size_MHz": 5.01, "highest_NQR_line_MHz": 1.49}, "O6": {"Vzz_1e21_V_per_m2": 14.4, "asymmetry": 0.27, "Vzz_axis": "at 18° to its shortest bond (to P)", "isotope": "17O", "quadrupole_coupling_size_MHz": 8.93, "highest_NQR_line_MHz": 2.64}, "O7": {"Vzz_1e21_V_per_m2": 8.66, "asymmetry": 0.14, "Vzz_axis": "towards a neighbouring P", "isotope": "17O", "quadrupole_coupling_size_MHz": 5.36, "highest_NQR_line_MHz": 1.6}, "O8": {"Vzz_1e21_V_per_m2": 7.86, "asymmetry": 0.08, "Vzz_axis": "towards a neighbouring P", "isotope": "17O", "quadrupole_coupling_size_MHz": 4.87, "highest_NQR_line_MHz": 1.46}, "O9": {"Vzz_1e21_V_per_m2": 7.78, "asymmetry": 0.12, "Vzz_axis": "towards a neighbouring P", "isotope": "17O", "quadrupole_coupling_size_MHz": 4.81, "highest_NQR_line_MHz": 1.44}}}, "ground_state": {"method": "r²SCAN", "program": "dft", "energy_above_hull_meV_per_atom": 28, "magnetic_order": "none"}, "notes_on_the_results": {"notes": ["By Löwdin's projections, O1's p orbital along the axis of Vzz holds 1.48 electrons, and the two across it 1.85 each on average; O4's p orbital along the axis of Vzz holds 1.47 electrons, and the two across it 1.81 each on average; O6's p orbital along the axis of Vzz holds 1.48 electrons, and the two across it 1.81 each on average. These counts move charge from anions to cations, so they compare only between sites with like neighbours, and to about 0.03 electron. In our tests such counts followed large changes of a gradient, but not always those of about 10%.", "The remaining notes are on the crystal's structure and ground state.", "The crystal lies 28 meV per atom above another structure of this formula, one from the Materials Project in space group P2_1."]}, "run_times": {"this_property": ["r²SCAN single point with electric field gradients (50 atoms, 40 k-points): 16 s on 16 vCPUs (AMD EPYC).", "r²SCAN single point (50 atoms, 40 k-points): 42 s on 16 vCPUs (AMD EPYC).", "Together these used 15 vCPU-minutes."]}}